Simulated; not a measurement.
{"formula": "C15H12O2S", "space_group": "P-1", "property": "relaxed structure and formation energy", "method": {"name": "r²SCAN+rVV10", "program": "dft", "known_error": "On molecular and organic crystals with hydrogen in our tests, none with a Hubbard U, it put 14 formation energies 0.1 eV per atom below their measured enthalpies, and made volumes 5% too small, on average. Its competing phases and elements may have used any of our builds. Put on one zero, their energies agreed within 0.13 meV per atom in nine of ten, but about one magnetic run in fifty ended in another state."}, "notes": ["The hull is built from a list of measured and predicted phases of these elements, in the same method. Most of those were relaxed by a learned potential and then loosely by DFT, which in a few left the potential's cell as it was.", "The formation energy leaves out zero-point energy, which matters with so much hydrogen.", "The cohesive energy is relative to free atoms, and not to free molecules.", "An organic compound can lie far above the hull and still keep, since its bonds change only over high barriers.", "The groups are judged by their atoms' distances, and leave out bonds to metals.", "A label such as C1 counts that element's sites, in the structure's order.", "The formation energy is relative to graphite, H₂ molecules, O₂ molecules and orthorhombic S₈.", "Our list of phases has no other structure of this formula, so none was compared.", "In a crystal of molecules, the gap in r²SCAN+rVV10 was typically 35 to 45% narrower than by G₀W₀ in our tests."], "values": {"formation_energy_eV_per_atom": -0.081, "energy_above_hull_meV_per_atom": 219, "cohesive_energy_eV_per_atom": 5.16, "band_gap_eV": 3.01, "gap_is_direct": false, "least_direct_gap_eV": 3.08, "density_g_per_cm3": 1.47, "volume_Å3_per_atom": 9.65, "magnetic_order": "none", "covalent_groups_of_non_metals_per_formula_unit": {"C15H12O2S": 1}, "dimensions_of_bonding": 0, "is_polar": false, "nearest_neighbours_Å": {"C–H": 1.08, "C–C": 1.37, "C–O": 1.37, "O–S": 1.5}, "neighbours": {"C1 and C8": "3 C at 1.40 to 1.45 Å", "C2, C6, C7, C10, C11, C12, C13, C14 and C15": "1 H at 1.08 to 1.09 Å and 2 C at 1.38 to 1.40 Å (C–C–C 116 to 122°)", "C3 and C4": "2 C at 1.37 to 1.45 Å and 1 O at 1.37 Å", "C5": "2 C at 1.37 and 1.44 Å (107° apart) and 1 S at 1.76 Å", "C9": "3 H at 1.09 Å and 1 S at 1.80 Å", "H1, H2, H3, H4, H5, H6, H7, H8, H9, H10, H11 and H12": "1 C at 1.08 to 1.09 Å", "O1": "2 C at 1.37 Å (107° apart)", "O2": "1 S at 1.50 Å", "S": "1 O at 1.50 Å and 2 C at 1.76 and 1.80 Å"}, "lowest_mixture_of_other_formulas": [{"formula": "C", "share_of_atoms": 0.433}, {"formula": "CH4", "space_group": "I-43m", "share_of_atoms": 0.333, "formation_energy_eV_per_atom": -0.258, "structure_is_from": "the Materials Project"}, {"formula": "H2O", "space_group": "R-3", "share_of_atoms": 0.2, "formation_energy_eV_per_atom": -1.067, "structure_is_from": "the Materials Project"}, {"formula": "S", "share_of_atoms": 0.033}], "energy_above_that_mixture_meV_per_atom": 219}, "structure": {"cell": {"a": 7.892, "b": 9.207, "c": 9.581, "alpha": 113.85, "beta": 110.36, "gamma": 93.81}, "sites": [["C", "2i", 0.0024, 0.112, 0.3553], ["C", "2i", 0.0352, 0.7564, 0.5307], ["C", "2i", 0.106, 0.9261, 0.185], ["C", "2i", 0.1122, 0.0448, 0.7182], ["C", "2i", 0.1413, 0.0901, 0.2883], ["C", "2i", 0.1891, 0.7882, 0.4998], ["C", "2i", 0.1935, 0.6665, 0.0618], ["C", "2i", 0.1955, 0.8272, 0.0849], ["C", "2i", 0.2256, 0.3663, 0.2677], ["C", "2i", 0.2662, 0.0794, 0.6895], ["C", "2i", 0.2703, 0.5682, 0.959], ["C", "2i", 0.277, 0.8869, 0.0042], ["C", "2i", 0.3028, 0.9463, 0.5782], ["C", "2i", 0.3493, 0.6278, 0.8772], ["C", "2i", 0.353, 0.7877, 0.9011], ["H", "2i", 0.0543, 0.3657, 0.5329], ["H", "2i", 0.1092, 0.3923, 0.3024], ["H", "2i", 0.1305, 0.6199, 0.1241], ["H", "2i", 0.1765, 0.3009, 0.1319], ["H", "2i", 0.2246, 0.6896, 0.4139], ["H", "2i", 0.2666, 0.4438, 0.9412], ["H", "2i", 0.2737, 1.009, 0.0168], ["H", "2i", 0.333, 0.4773, 0.3192], ["H", "2i", 0.3513, 0.2023, 0.7467], ["H", "2i", 0.4034, 0.5484, 0.7925], ["H", "2i", 0.4097, 0.8339, 0.8348], ["H", "2i", 0.4218, 0.9654, 0.5506], ["O", "2i", 0.0496, 0.1574, 0.8215], ["O", "2i", 0.4122, 0.3336, 0.5398], ["S", "2i", 0.3404, 0.2398, 0.3529]], "relaxed_in": "r²SCAN+rVV10", "before_relaxation": {"source": "a measured one from the Crystallography Open Database", "space_group": "P-1", "cell": {"a": 8.018, "b": 9.438, "c": 9.775, "alpha": 115.57, "beta": 109.18, "gamma": 94.3}, "sites": [["C", "2i", 0.0021, 0.1096, 0.359], ["C", "2i", 0.0353, 0.761, 0.5245], ["C", "2i", 0.1044, 0.9275, 0.1847], ["C", "2i", 0.1131, 0.0453, 0.7198], ["C", "2i", 0.1412, 0.088, 0.2927], ["C", "2i", 0.1883, 0.7937, 0.4969], ["C", "2i", 0.1916, 0.6708, 0.0565], ["C", "2i", 0.1918, 0.8284, 0.0813], ["C", "2i", 0.23, 0.3619, 0.2805], ["C", "2i", 0.2666, 0.0807, 0.6936], ["C", "2i", 0.2669, 0.5735, 0.9532], ["C", "2i", 0.2695, 0.885, 0], ["C", "2i", 0.3018, 0.95, 0.5798], ["C", "2i", 0.3428, 0.6307, 0.8724], ["C", "2i", 0.3451, 0.7864, 0.8967], ["H", "2i", 0.042, 0.3457, 0.5336], ["H", "2i", 0.1334, 0.3896, 0.3203], ["H", "2i", 0.1393, 0.6305, 0.111], ["H", "2i", 0.1768, 0.3027, 0.1592], ["H", "2i", 0.217, 0.7072, 0.4193], ["H", "2i", 0.2666, 0.4669, 0.9376], ["H", "2i", 0.2707, 0.9917, 0.0154], ["H", "2i", 0.3203, 0.4616, 0.32], ["H", "2i", 0.3429, 0.1877, 0.75], ["H", "2i", 0.3931, 0.563, 0.8005], ["H", "2i", 0.3986, 0.8262, 0.8425], ["H", "2i", 0.406, 0.9671, 0.5575], ["O", "2i", 0.0525, 0.1577, 0.8271], ["O", "2i", 0.4116, 0.3304, 0.542], ["S", "2i", 0.3389, 0.2369, 0.3576]]}}, "measured": ["Measured at 173 K: a = 8.018 Å, b = 9.438 Å, c = 9.775 Å, α = 115.57°, β = 109.18° and γ = 94.30° (Choi et al., Acta Crystallographica E, 2008; COD 2219413). The relaxed volume is 5.0% smaller. In the measured cell, the relaxed fractional coordinates put every atom but H within 0.15 Å of its measured place, and every H within 0.26 Å. A measured place of H is often rough, above all where it was found with X-rays, which hardly see H and put it too near the atom that it is bonded to."], "notes_on_the_results": {"notes": ["DFT reaches this structure both by itself and after a learned potential has taken the relaxation's first steps. No distortion of lower symmetry was looked for, except any that an order of spins or orbitals brings, so the crystal may be unstable against one.", "The strongest bonds, judged by their lengths, form separate C₁₅H₁₂O₂S groups, and the shortest contact between those is H–H at 2.02 Å. Between atoms other than H it is C–O at 3.22 Å.", "No moments survive from a start with parallel spins.", "The band gap is indirect, from the zone-boundary point k = (0.5, 0, −0.5) to the zone-boundary point k = (0, 0.5, 0). The least direct gap lies at a point near k = (−0.35, 0.44, 0.13). Here k is in the reciprocal axes of the conventional cell."]}, "run_times": {"relaxation_and_ground_state": ["The learned potential PET-MAD, first guess at the structure, which DFT may not use (60 atoms): 43 s on 4 vCPUs (Intel Xeon).", "r²SCAN+rVV10 single point, 2 runs (60 atoms, 3×3×3 k-mesh, spin-polarised): 16 to 25 s each on 16 vCPUs.", "r²SCAN+rVV10 relaxation, 5 runs (60 atoms): from 7 s (3×3×3 k-mesh, 2 steps) to 61 s (3×3×3 k-mesh, 15 steps) on 16 vCPUs, summing to 2.5 min.", "r²SCAN+rVV10 single point with band energies, 4 runs (60 atoms, 3×3×3 k-mesh): from 6 s (bands at 15 k-points) to 79 s (bands at 59 k-points) on 16 vCPUs, summing to 2.3 min.", "Together these used 90 vCPU-minutes."]}}